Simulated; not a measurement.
{"formula": "FeGa2Se4", "space_group": "P-42m", "property": "lattice thermal conductivity", "of": {"temperature_K": 300}, "method": {"name": "the phonons' Boltzmann equation with three-phonon, four-phonon and isotope scattering but none by spins, and wave-like tunnelling between branches, on forces from r²SCAN", "program": "The DFT code, phono3py 4.13 and FourPhonon 1.3, with our own scripts for the force constants", "known_error": "In our test of r²SCAN near 300 K on 44 crystals that are bonded in three dimensions, it lay typically 13% above single crystals' measured values and 50% above polycrystals', and one in ten was off by a factor of 2. None of those was a metal or a magnet, or held hydrogen."}, "notes": ["The crystal is taken as perfectly ordered, and any mixing of its elements on one kind of site, as in a solid solution, would usually lower the conductivity, and greatly if their masses differ widely.", "The conductivity is a mean over directions, for the perfect lattice as it is at 0 K, whether or not that survives to this temperature.", "The force constants were fitted to the forces in 72 randomly displaced supercells, with Born charges found by perturbation theory with PBEsol+U, on the crystal as relaxed in that, with a U of 3.5 eV on Fe.", "The strongest bonds set the cubic forces' share, which says little of a loosely held atom.", "The carriers' medians are weighted by the heat that each mode carries, and that of the free path needn't be the product of the other two. These medians follow whichever modes still carry the heat, so more scattering can raise them.", "Branches are counted from the lowest at each wavevector.", "The phonons' mesh has 1,859 wavevectors, and a listed mode's share of the heat is that of all its equivalent wavevectors together. The modes nearest Γ also stand for the longer waves that the mesh misses, so their shares, and those of the lowest frequencies, depend on the mesh.", "Tunnelling between branches is in the conductivity, and is left out of the shares of the heat and of the medians.", "The grains' walls are taken to scatter every phonon. The values by axis within one grain have the bulk crystal's tunnelling.", "The heat capacity and the diffusivity too are the vibrations' alone.", "Wavevectors q are in the reciprocal axes of the conventional cell.", "The remaining notes are on the crystal's structure and ground state.", "r²SCAN can choose the wrong magnetic order, or give one to a crystal that really has none."], "caution": "The crystal's structure or ground state is in some doubt; see the notes after the results.", "structure": {"cell": {"a": 5.442, "c": 5.73}, "sites": [["Fe", "1a", 0, 0, 0], ["Ga", "2f", 0.5, 0, 0.5], ["Se", "4n", 0.2619, 0.2619, 0.2418]], "relaxed_in": "r²SCAN", "starting_structure": "a calculated one from the Materials Project"}, "values": {"conductivity_W_per_m_K": 11, "conductivity_by_axis_W_per_m_K": {"a": 12, "b": 12, "c": 9.4}, "isotopically_pure_conductivity_W_per_m_K": 11, "conductivity_in_100_nm_grains_W_per_m_K": 5.5, "conductivity_by_axis_within_one_100_nm_grain_W_per_m_K": {"a": 6.2, "b": 6.2, "c": 4.2}, "frequency_below_which_heat_is_carried_in_100_nm_grains_cm-1": {"50%": 55, "90%": 108}, "percent_of_heat_by_the_lowest_three_branches_in_100_nm_grains": 68, "lattice_thermal_diffusivity_mm2_per_s": 6.9, "isochoric_heat_capacity_MJ_per_m3_K": 1.61, "heat_carriers": {"median_free_path_nm": 100, "median_speed_km_per_s": 2.1, "median_lifetime_ps": 46, "percent_of_heat_capacity_that_carries_half_the_heat": 1.7}, "frequency_below_which_heat_is_carried_cm-1": {"50%": 43, "90%": 91}, "percent_of_heat_by_frequency_cm-1": {"0 to 20": 14, "20 to 40": 29, "40 to 60": 31, "60 to 80": 11, "80 to 100": 8, "100 to 120": 3, "over 120": 4}, "percent_of_heat_by_branch": {"1": 33, "2": 25, "3": 24, "4": 2, "5": 2, "6": 3, "7 to 21": 11}, "modes_that_carry_the_most_heat": [{"branch": 3, "at": "q = (1/13, 0, 0)", "equivalent_wavevectors": 4, "frequency_cm-1": 17, "speed_km_per_s": 3.7, "lifetime_ps": 290, "percent_of_heat": 3.2}, {"branch": 3, "at": "q = (1/13, 0, 1/11)", "equivalent_wavevectors": 8, "frequency_cm-1": 28, "speed_km_per_s": 3.8, "lifetime_ps": 140, "percent_of_heat": 3.0}, {"branch": 1, "at": "q = (1/13, 0, 0)", "equivalent_wavevectors": 4, "frequency_cm-1": 12, "speed_km_per_s": 2.4, "lifetime_ps": 360, "percent_of_heat": 1.8}, {"branch": 3, "at": "q = (0, 0, 1/11)", "equivalent_wavevectors": 2, "frequency_cm-1": 20, "speed_km_per_s": 3.6, "lifetime_ps": 260, "percent_of_heat": 1.7}, {"branch": 1, "at": "q = (1/13, 0, 1/11)", "equivalent_wavevectors": 8, "frequency_cm-1": 13, "speed_km_per_s": 1.9, "lifetime_ps": 260, "percent_of_heat": 1.4}, {"branch": 1, "at": "q = (2/13, 1/13, 0)", "equivalent_wavevectors": 8, "frequency_cm-1": 21, "speed_km_per_s": 3.0, "lifetime_ps": 120, "percent_of_heat": 1.3}, {"branch": 3, "at": "q = (1/13, 1/13, 1/11)", "equivalent_wavevectors": 8, "frequency_cm-1": 37, "speed_km_per_s": 4.1, "lifetime_ps": 57, "percent_of_heat": 1.3}, {"branch": 2, "at": "q = (1/13, 0, 1/11)", "equivalent_wavevectors": 8, "frequency_cm-1": 20, "speed_km_per_s": 2.8, "lifetime_ps": 100, "percent_of_heat": 1.2}], "heat_capacity_weighted_anharmonic_linewidth_percent_of_frequency": 0.62, "cubic_forces_at_classical_thermal_displacements_percent_of_harmonic": 19, "four_phonon_percent_of_heat_carrying_phonons_scattering": 9, "tunnelling_percent_of_conductivity": 1}, "ground_state": {"method": "r²SCAN", "program": "dft", "energy_above_hull_meV_per_atom": 3, "magnetic_order": "antiferromagnetic"}, "notes_on_the_results": {"notes": ["The forces are those of the antiferromagnetic state that was calculated, at 0 K. Its spins then have less symmetry than the crystal, so the fit averages the force constants over their domains, and misses the harmonic forces by 1.1%. Heat that the spins carry is left out, and so is their scattering of phonons. That scattering would lower the lattice's part, above all where the spins are disordered. In our test at 300 K, MnF₂, MnO and MnTe, and NiO and Fe₂O₃ with a U, came out at 0.7 to 1.4 times their measured conductivities, but Cr₂O₃ at 3.4 times.", "The conductivity would be 10% higher without four-phonon scattering, and 2% lower in the relaxation-time approximation.", "Our own correction for the longest sound waves, which phono3py's mesh samples poorly, gives 8% of the conductivity.", "By the fitted force constants, the lowest optical mode at Γ is 77 cm⁻¹, moving the atoms mostly perpendicular to c, with 55% of its kinetic energy on Se, 24% on Ga and 21% on Fe; and the lowest mode of the waves that double the cell, at A, is 43 cm⁻¹, moving the atoms mostly perpendicular to c, with 56% of its kinetic energy on Se and 44% on Ga.", "A separate calculation of its harmonic spectrum, by frozen waves, found no imaginary mode at its own wavevectors.", "The remaining notes are on the crystal's structure and ground state.", "Without a U, the gap in r²SCAN of a compound with moments on an open d shell can be several times too narrow."]}, "run_times": {"this_property": ["Drawing of randomly displaced supercells: 1 s on 4 vCPUs (AMD EPYC).", "r²SCAN single point, 76 runs (spin-polarised): from 24 s (56 atoms, 4 k-points) to 2.5 min (70 atoms, 12 k-points) on 16 vCPUs (AMD EPYC), summing to 68 min.", "PBEsol+U single point, 5 runs (14 atoms, spin-polarised): from 7 s (16 k-points, light settings) to 31 s (128 k-points) on 4 vCPUs (AMD EPYC), summing to 80 s.", "PBEsol+U search for the lowest filling of the orbitals, 2 runs (14 atoms, 8 k-points, spin-polarised, light settings): 8 to 25 s each on 4 vCPUs (AMD EPYC).", "PBEsol+U relaxation (14 atoms, 32 k-points, spin-polarised, 5 steps): 28 s on 4 vCPUs (AMD EPYC).", "PBEsol+U single point with band energies, 2 runs (14 atoms, 128 k-points, spin-polarised): 20 s (bands at 19 k-points) and 32 s (bands at 58 k-points) on 16 vCPUs (AMD EPYC).", "PBEsol+U DFPT permittivity and Born charges with their ground state (14 atoms, 64 k-points, 576-point k-mesh for the field's response in a reduced basis, spin-polarised): 13 min on 32 vCPUs (AMD EPYC).", "phono3py and FourPhonon, phonon Boltzmann transport with three-phonon scattering and randomly sampled four-phonon processes, after a fit of force constants to given forces (7 atoms, 1,859 three-phonon q-points): 4.4 min on 16 vCPUs (AMD EPYC).", "Together these used 27 vCPU-hours."]}}